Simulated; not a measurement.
{"formula": "Ba2Ir2In3", "space_group": "C2/m", "property": "electric field gradients and quadrupole couplings", "method": {"name": "r²SCAN", "program": "dft", "known_error": "These runs use's own PAW data, which differ from the ground state's."}, "notes": ["The gradients are for atoms at rest. Vzz is the tensor's principal value of largest size. A coupling is the size of eQVzz/h, for the isotope's tabulated quadrupole moment Q (Stone, IAEA, INDC(NDS)-0833, 2021). A site's number counts its element's sites in the structure's order.", "Spin–orbit coupling is left out, which can move the gradients at and beside Ir and In. In our tests it moved some heavy elements' by next to nothing, and Bi's in Bi₂Se₃ by over half.", "At Ba, In1 and In2, a coarser mesh of k-points may change the gradient by up to a quarter, or by 0.04 × 10²¹ V/m² where it is small."], "caution": "Some of these results are doubtful; see the notes after them.", "values": {"sites": {"Ba": {"Vzz_1e21_V_per_m2": -14.4, "asymmetry": 0.43, "isotope": "137Ba", "quadrupole_coupling_size_MHz": 82.1, "highest_NQR_line_MHz": 42.3}, "Ir": {"Vzz_1e21_V_per_m2": 25.3, "asymmetry": 0.69, "Vzz_axis": "at 85° to its shortest bond (to In)", "isotope": "191Ir", "quadrupole_coupling_size_MHz": 499, "highest_NQR_line_MHz": 269}, "In1": {"Vzz_1e21_V_per_m2": 23.5, "asymmetry": 0.68, "isotope": "115In", "quadrupole_coupling_size_MHz": 439, "highest_NQR_line_MHz": 70.4}, "In2": {"Vzz_1e21_V_per_m2": 10.8, "asymmetry": 0.83, "isotope": "115In", "quadrupole_coupling_size_MHz": 203, "highest_NQR_line_MHz": 31.8}}}, "structure": {"cell": {"a": 11.623, "b": 4.411, "c": 8.17, "beta": 118.61}, "sites": [["Ba", "4i", 0.3578, 0, 0.2308], ["Ir", "4i", 0.3807, 0, 0.7938], ["In", "2a", 0, 0, 0], ["In", "4i", 0.149, 0, 0.44]], "relaxed_in": "r²SCAN", "starting_structure": "a calculated one from the Alexandria database"}, "ground_state": {"method": "r²SCAN", "program": "dft", "energy_above_hull_meV_per_atom": 63, "magnetic_order": "none"}, "notes_on_the_results": {"notes": ["By Löwdin's projections in the DFT code, Ir's d orbitals hold 8.24 electrons, and dxy + dx²−y² − (dxz + dyz)/2 − dz² is −0.14, with z along the axis of Vzz. These counts move charge from anions to cations, so they compare only between sites with like neighbours, and to about 0.03 electron. A positive imbalance makes Vzz more positive, but uneven p orbitals, which aren't counted, often outweigh it.", "The gradient at Ir is less sure than the known error says.", "Where the asymmetry is near 1, Vzz's sign and axis say little."]}, "run_times": {"this_property": ["r²SCAN single point with electric field gradients (7 atoms, 2,304 k-points): 30 s on 16 vCPUs (Intel Xeon).", "r²SCAN single point with electric field gradients on a coarser k-mesh as a check (7 atoms, 1,152 k-points): 90 s on 4 vCPUs (Intel Xeon).", "r²SCAN single point (7 atoms, 480 k-points): 19 s on 16 vCPUs (Intel Xeon).", "Together these used 19 vCPU-minutes."]}}